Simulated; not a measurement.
{"formula": "Cs2KNp2O7", "space_group": "P-1", "property": "Mössbauer parameters", "of": {"nucleus": "237Np"}, "method": {"name": "r²SCAN", "program": "dft", "known_error": "In our tests its isomer shifts missed 6 measured ones by 6 mm/s on average, of a range of 92."}, "notes": ["The parameters are for atoms at rest. They are calculated with harder PAW data than usual. Velocities are for the γ ray of 59.54 keV. They are calculated without the U, on the structure and in the magnetic order that r²SCAN+U gave. The coupling is eQVzz, for the ground level's tabulated quadrupole moment Q of +3886 mb (Stone, IAEA, INDC(NDS)-0833, 2021). A site's number counts its element's sites in the structure's order.", "The isomer shift is against NpAl₂, from the density at the nucleus by a straight line that is fitted to the measured shifts of 6 sites. So few sites, of which only one is in a metal, make the known error itself unsure. The one of Np(VI) was missed by 16 mm/s when it was left out of the fit. We haven't compared this nucleus's calculated couplings with measured ones.", "Spin–orbit coupling is left out, which can move the gradients at and beside Np. In our tests it moved some heavy elements' by next to nothing, and Bi's in Bi₂Se₃ by over half.", "The gradients are those of the magnetic state, whose order, uneven filling of the orbitals or slight distortion can give a site a gradient or an asymmetry that the structure's symmetry forbids.", "The line was fitted to shifts from −57 to +35 mm/s, so one outside that range may be further off.", "The remaining notes are on the crystal's structure and ground state.", "The ground state's moments on neptunium are the spins alone, without the orbital moments that spin–orbit coupling brings. The real moments on neptunium, and their order, may be quite different, or they may vanish.", "With spin–orbit coupling a gap in r²SCAN+U is usually too narrow, so it needn't be nearer the real one than the gap without.", "r²SCAN+U can choose the wrong magnetic order, or give one to a crystal that really has none.", "With a U, an order of the f orbitals can distort a crystal far more than it really does."], "caution": "The crystal's structure or ground state is in some doubt; see the notes after the results.", "values": {"sites": {"Np1": {"isomer_shift_mm_per_s": -58, "quadrupole_coupling_mm_per_s": null}, "Np2": {"isomer_shift_mm_per_s": -34, "quadrupole_coupling_mm_per_s": null}}, "mean_isomer_shift_mm_per_s": -46}, "structure": {"cell": {"a": 6.139, "b": 6.142, "c": 12.184, "alpha": 89.86, "beta": 75.55, "gamma": 89.97}, "sites": [["Cs", "2i", 0.0584, 0.2504, 0.3819], ["Cs", "2i", 0.4404, 0.2494, 0.6197], ["K", "2i", 0.2494, 0.2494, 0.0001], ["Np", "2i", 0.159, 0.7505, 0.1809], ["Np", "2i", 0.3397, 0.7496, 0.8214], ["O", "2i", 0.0754, 0.7505, 0.3482], ["O", "2i", 0.0768, 0.4868, 0.8241], ["O", "2i", 0.0779, 0.0105, 0.8242], ["O", "2i", 0.2531, 0.7515, 0.9908], ["O", "2i", 0.3993, 0.9884, 0.1759], ["O", "2i", 0.4008, 0.5116, 0.176], ["O", "2i", 0.4232, 0.7473, 0.6591]], "relaxed_in": "r²SCAN+U (U = 1 eV on Np)", "starting_structure": "a calculated one from the Alexandria database"}, "ground_state": {"method": "r²SCAN+U", "program": "dft", "energy_above_hull_meV_per_atom": 31, "magnetic_order": "antiferromagnetic"}, "notes_on_the_results": {"notes": ["At Np1 the calculation gives a quadrupole coupling eQVzz of +24.90 mm/s, from Vzz = +12.7 towards a neighbouring O and η = 0.15, with Vzz in 10²¹ V/m².", "At Np2 the calculation gives a quadrupole coupling eQVzz of +44.87 mm/s, from Vzz = +22.9 towards a neighbouring O and η = 0.13, with Vzz in 10²¹ V/m².", "No quadrupole coupling is given as a value, since the f shell may be partly filled, and this calculation can't be relied on for which of its orbitals are filled.", "No hyperfine field is given, since at Np it usually comes mostly from the 5f electrons' orbital moment, which needs spin–orbit coupling.", "The remaining notes are on the crystal's structure and ground state.", "The crystal's structure is within 0.1 Å of space group Cmcm.", "The crystal's relaxation began in space group I4/mmm with 12 atoms in the primitive cell, and didn't keep that symmetry.", "The electrons with a U may settle in several states, and this is the lowest that a search found in this cell."]}, "run_times": {"this_property": ["r²SCAN single point, 2 runs (24 atoms, spin-polarised): 78 s (24 k-points) and 3.4 min (96 k-points) on 16 vCPUs (Intel Xeon).", "r²SCAN single point with electric field gradients (24 atoms, 96 k-points, spin-polarised, 800 eV cutoff): 5.8 min on 16 vCPUs (AMD EPYC).", "Together these used 2.8 vCPU-hours."]}}